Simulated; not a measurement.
{"fragment": "N2", "formula": "N2", "face": "RuAl(100)", "about": "Part of a network of reactions for the thermal atomic layer deposition of RuAl on itself. The slab was cut from the crystal at rev-vdW-DF2's lattice (a = 2.993 Å), and is 8.8 Å thick, with its lowest 57% of atoms held and Al outermost. In rev-vdW-DF2 it had the lowest surface energy of 8 endings of 5 low-index faces that aren't polar, each in its smallest cell, at chemical potentials midway between those of the film's equilibria with its two neighbouring solids. In rev-vdW-DF2's tests of this slab with Cl, CO and an adatom, a finer k-mesh than the energies' moved an energy of adsorption by up to 0.02 eV (0.9%), a wider cell (where the site was the same) by 0.02 eV (0.9%), and more held layers by 0.02 eV (1.2%), where the percentages are of those energies' mean size.", "method": "Plane-wave PAW DFT. rev-vdW-DF2 made the structures and vibrations, from starts that learned potentials proposed, and r²SCAN+rVV10, optB88-vdW and RPBE are single points on those structures. optB88-vdW is close kin to rev-vdW-DF2, so their agreement shows little, and RPBE has no dispersion, so it binds large fragments too weakly. A star marks what is adsorbed. Each fragment is alone in its cell on a clean face, where a film that grows is crowded and rough. Energies are electronic, with no zero-point energy unless they say so. The slab is Al48Ru36, with its lowest 48 atoms held, in a cell of 1.07 nm² by 25 Å, with a dipole correction. Its k-mesh is 2×2 shifted for structures and 3×3 for energies, which are extrapolated from a Gaussian smearing of 0.2 eV. Each energy had a search for lower electronic states. rev-vdW-DF2's also tested for a magnet, and the other methods have spin only where it found one. Free molecules and solids were relaxed in rev-vdW-DF2 too, in cells and meshes of their own, and each method has one cutoff for them and the slab. Atoms count as bonded within 1.22 times the sum of their covalent radii plus 0.1 Å, and hollows of different stacking aren't told apart. Wavenumbers are with the slab held still, so by the reduced mass the stretch of a bond to one of its atoms is too low, by up to about half where that atom is much the lighter.", "search": "The learned potential PET-MAD relaxed 40 starts, which were made by docking it at random sites. It then tried 16 changes to the lowest. Another learned potential relaxed 48 more starts. DFT relaxed 3 of the proposed structures.", "known_errors": ["Against 9 binding energies of H, O and small molecules on Ru, Rh and Ir, derived from measurements, the mean absolute error was 0.33 eV (29% of the mean size) in rev-vdW-DF2, 0.49 (43%) in r²SCAN+rVV10, 0.33 (29%) in optB88-vdW and 0.29 (25%) in RPBE. In rev-vdW-DF2, all of them were too strong. RPBE's error is mostly that of NH₃ and two alkanes, which it binds too weakly or not at all. In rev-vdW-DF2, 7 differences between them of over 0.2 eV (0.61 on average) were 25% off, and 100% had the right sign. So rev-vdW-DF2 missed our pass mark (0.2 eV and 25%, with differences under 50% off and 85% right in sign). Trends between faces are barely tested. No measured case had a halogen, a precursor or a large ligand, or was on Mo or a compound.", "A random 75 early fragments were searched again, about three times as hard and from another seed. In rev-vdW-DF2 that found a state over 0.1 eV lower (3% of a mean formation energy) in 6 of them, by at most 0.8 eV. The larger ones among them had had about 50 to 65 starts on PET-MAD, where later ones have 112."], "adsorption_energy_eV": {"reaction": "N2(g) → N2*", "rev-vdW-DF2": -0.72, "r²SCAN+rVV10": -0.71, "optB88-vdW": -0.72, "RPBE": 0.11, "range": "0.83 eV, 147% of their mean size (0.01 eV without RPBE)", "signs": "differ, but only by RPBE's"}, "formation_energy_eV": {"reaction": "2 NH3(g) → N2* + 3 H2(g)", "rev-vdW-DF2": 0.97, "r²SCAN+rVV10": 1.28, "optB88-vdW": 0.83, "RPBE": 1.72, "range": "0.89 eV, 74% of their mean size (0.45 eV without RPBE)", "signs": "agree"}, "desorption": {"about": "Whole, by detailed balance with an ideal gas, assuming that every collision sticks with no barrier, on 15 sites a nm². It may react sooner. The adsorbate's atoms vibrate harmonically on a rigid slab, with imaginary modes and those under 50 cm⁻¹ raised to that, which understates the entropy of what is loosely bound.", "°C": [200, 300, 400], "rev-vdW-DF2_zero_point_change_on_adsorbing_eV": 0.07, "free_energy_of_adsorption_at_10_Pa_eV": {"rev-vdW-DF2": [0.53, 0.79, 1.04], "r²SCAN+rVV10": [0.54, 0.79, 1.05], "optB88-vdW": [0.53, 0.79, 1.04]}, "log10_rate_constant_per_s": {"rev-vdW-DF2": [9.8, 11.1, 11.9], "r²SCAN+rVV10": [9.9, 11.1, 12.0], "optB88-vdW": [9.8, 11.1, 11.9], "range": [0.1, 0.0, 0.1]}, "unbound_at_this_structure_or_too_weakly_bound_for_a_rate_in": ["RPBE"]}, "in_rev-vdW-DF2": {"bonded": "N to 2 Al and 1 Ru (×2)", "bonds_to_the_slab_Å": {"N1–Al(s)": [1.95, 1.95], "N1–Ru(s)": [2.23], "N2–Al(s)": [1.95, 1.95], "N2–Ru(s)": [2.23]}, "own_bonds_Å": {"N1–N2": 1.37}, "bader_charge_e": -2.34, "bader_charges_e": {"N1": -1.17, "N2": -1.17}, "work_function_eV": {"clean": 3.36, "with_it": 3.58}, "d_band_centre_of_the_bonded_atoms_when_clean_eV": -1.24, "largest_move_of_a_slab_atom_Å": 0.12, "wavenumbers_cm-1": "387 396 483 494 669 998", "poses_and_their_eV_above_it_on_the_structures_mesh": [["N to 2 Al and 1 Ru (×2)", 0.0], ["N to 1 Al", 0.46]], "structure_Å": "N1 0.00 0.00 0.90; N2 -0.76 -1.14 0.90; Ru(s) -0.38 -0.57 -1.23; Al(s) -0.80 1.59 0.09; Al(s) 1.77 -0.12 0.09; Al(s) -2.53 -1.02 0.09; Al(s) 0.04 -2.72 0.09"}, "run_times": ["a search for a fragment's poses with the learned potential PET-MAD (86 atoms): 236 s on 16 vCPUs (AMD EPYC).", "relaxations with a learned potential, and not DFT (86 atoms): 4 s on one shared H100.", "rev-vdW-DF2 relaxation of a slab, 4 runs (84 to 86 atoms): 28 to 113 s each on 16 vCPUs (AMD EPYC).", "rev-vdW-DF2 single point on a slab, with a search for lower electronic states, 3 runs (84 to 86 atoms): 19 to 277 s each on 16 vCPUs (AMD EPYC).", "r²SCAN+rVV10 single point on a slab, with a search for lower electronic states, 2 runs (84 to 86 atoms): 89 to 184 s each on 16 vCPUs (AMD EPYC).", "optB88-vdW single point on a slab, with a search for lower electronic states, 2 runs (84 to 86 atoms): 42 to 59 s each on 16 vCPUs (AMD EPYC).", "RPBE single point on a slab, with a search for lower electronic states, 2 runs (84 to 86 atoms): 21 to 37 s each on 16 vCPUs (AMD EPYC).", "rev-vdW-DF2 force constants of an adsorbate by finite differences in the DFT code (86 atoms): 211 s on 16 vCPUs (AMD EPYC)."]}